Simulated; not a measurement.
{"series": "A metal's adatom takes a ligand from the terrace and desorbs (the metal and its face: W on W(110); the element that it takes: F; the atoms of that element that it already has: 0; its other ligands, which are O atoms: 2)", "what_changes": "the atoms of that element on the cell's terrace", "about": "These values are gathered from the members' own records, and the series may have further members that aren't given here. A pair of members is compared in the methods that have both. The methods disagree on it if two put it in opposite orders, each by more than any stated margin, and it's otherwise too close to tell if one is within that margin. Signs are counted likewise. A percentage is null where the mean size is within the margin. Agreement between methods doesn't show that they're right.", "quantities": [{"quantity": "the barrier to the ligand's uptake, from the lowest earlier minimum, in eV", "methods_and_checks": ["Plane-wave PAW DFT on slabs in the DFT code, with no zero-point terms. A learned potential proposed the structures, r²SCAN+rVV10 converged them, and any other method is a single point on those. This sort of step hasn't been checked against measurements. In a related check of 14 measured bonds of H, O, Cl and I atoms to metals, r²SCAN+rVV10 overbound by a mean 12% (28% in the four with a halogen), where RPBE erred by 5%. RPBE has no dispersion term, so can put a state that dispersion binds, as it does a large adsorbed molecule, far too high. The methods' agreement is therefore also counted without it. Each member's path starts from just one arrangement. So a difference of several tenths of an eV, or as much as a barrier itself, may only reflect the side from which the ligand comes, or a missed path."], "members": [{"member": "1", "note": "Its own record lists a doubt. One of its adsorbed product's ligands still sits in a hollow of the terrace. The barrier counts from before a move of 1.7 Å to the path's start, whose own saddle wasn't located. ", "r²SCAN+rVV10": 0.91, "rev-vdW-DF2": 0.85, "RPBE": 0.96}, {"member": "4", "note": "Its own record lists a doubt. It counts from a form of the surface 0.20 eV below the prepared one. One of its adsorbed product's ligands still sits in a hollow of the terrace. The barrier counts from before a move of 1.7 Å to the path's start, whose own saddle wasn't located. Its path ends 0.17 eV above the lowest adsorbed product found. ", "rev-vdW-DF2": 1.12, "RPBE": 1.22}, {"member": "9", "note": "Its own record lists a doubt. It counts from a form of the surface 0.29 eV below the prepared one. One of its adsorbed product's ligands still sits in a hollow of the terrace. Its path ends 0.24 eV above the lowest adsorbed product found.", "r²SCAN+rVV10": 0.98, "rev-vdW-DF2": 0.87, "RPBE": 0.96}]}, {"quantity": "the reaction energy of the ligand's uptake, to the lowest adsorbed product found, in eV", "methods_and_checks": ["Plane-wave PAW DFT on slabs in the DFT code, with no zero-point terms. A learned potential proposed the structures, r²SCAN+rVV10 converged them, and any other method is a single point on those. This sort of step hasn't been checked against measurements. In a related check of 14 measured bonds of H, O, Cl and I atoms to metals, r²SCAN+rVV10 overbound by a mean 12% (28% in the four with a halogen), where RPBE erred by 5%. RPBE has no dispersion term, so can put a state that dispersion binds, as it does a large adsorbed molecule, far too high. The methods' agreement is therefore also counted without it."], "members": [{"member": "1", "note": "Its own record lists a doubt. One of its adsorbed product's ligands still sits in a hollow of the terrace.", "r²SCAN+rVV10": -0.16, "rev-vdW-DF2": -0.15, "RPBE": -0.2}, {"member": "4", "note": "Its own record lists a doubt. It counts from a form of the surface 0.20 eV below the prepared one. One of its adsorbed product's ligands still sits in a hollow of the terrace.", "r²SCAN+rVV10": -0.14, "rev-vdW-DF2": -0.12, "RPBE": -0.19}, {"member": "9", "note": "Its own record lists a doubt. It counts from a form of the surface 0.29 eV below the prepared one. One of its adsorbed product's ligands still sits in a hollow of the terrace.", "r²SCAN+rVV10": -0.36, "rev-vdW-DF2": -0.36, "RPBE": -0.42}], "agreement": {"margin": 0.03, "all methods but RPBE": {"on_each_member's_sign": {"agree": 3, "disagree": 0}, "on_each_pair's_order": {"agree": 2, "disagree": 0, "too_close_to_tell": 1}}, "all methods": {"on_each_member's_sign": {"agree": 3, "disagree": 0}, "on_each_pair's_order": {"agree": 2, "disagree": 0, "too_close_to_tell": 1}}, "rev-vdW-DF2 against r²SCAN+rVV10": {"on_each_member's_sign": {"agree": 3, "disagree": 0}, "on_each_pair's_order": {"agree": 2, "disagree": 0, "too_close_to_tell": 1}, "mean_difference": 0.01, "mean_absolute_difference_as_percent_of_the_mean_size": 4.5, "mean_absolute_difference_in_changes_between_members_as_percent_of_their_mean_size": 9.1}, "RPBE against r²SCAN+rVV10": {"on_each_member's_sign": {"agree": 3, "disagree": 0}, "on_each_pair's_order": {"agree": 2, "disagree": 0, "too_close_to_tell": 1}, "mean_difference": -0.05, "mean_absolute_difference_as_percent_of_the_mean_size": 22.7, "mean_absolute_difference_in_changes_between_members_as_percent_of_their_mean_size": 9.1}}}, {"quantity": "the desorption energy of the lowest adsorbed product found, in eV", "methods_and_checks": ["Plane-wave PAW DFT on slabs in the DFT code, with no zero-point terms. A learned potential proposed the structures, r²SCAN+rVV10 converged them, and any other method is a single point on those. This sort of step hasn't been checked against measurements. In a related check of 14 measured bonds of H, O, Cl and I atoms to metals, r²SCAN+rVV10 overbound by a mean 12% (28% in the four with a halogen), where RPBE erred by 5%. RPBE has no dispersion term, so can put a state that dispersion binds, as it does a large adsorbed molecule, far too high. The methods' agreement is therefore also counted without it."], "members": [{"member": "1", "note": "Its own record lists a doubt. One of its adsorbed product's ligands still sits in a hollow of the terrace.", "r²SCAN+rVV10": 5.64, "rev-vdW-DF2": 5.18, "RPBE": 3.85}, {"member": "4", "note": "Its own record lists a doubt. One of its adsorbed product's ligands still sits in a hollow of the terrace.", "r²SCAN+rVV10": 5.9, "rev-vdW-DF2": 5.33, "RPBE": 3.94}, {"member": "9", "note": "Its own record lists a doubt. One of its adsorbed product's ligands still sits in a hollow of the terrace.", "r²SCAN+rVV10": 5.71, "rev-vdW-DF2": 4.88, "RPBE": 3.34}], "agreement": {"margin": 0.03, "all methods but RPBE": {"on_each_member's_sign": {"agree": 3, "disagree": 0}, "on_each_pair's_order": {"agree": 2, "disagree": 1}}, "all methods": {"on_each_member's_sign": {"agree": 3, "disagree": 0}, "on_each_pair's_order": {"agree": 2, "disagree": 1}}, "rev-vdW-DF2 against r²SCAN+rVV10": {"on_each_member's_sign": {"agree": 3, "disagree": 0}, "on_each_pair's_order": {"agree": 2, "disagree": 1}, "mean_difference": -0.62, "mean_absolute_difference_as_percent_of_the_mean_size": 10.8, "mean_absolute_difference_in_changes_between_members_as_percent_of_their_mean_size": 142.3}, "RPBE against r²SCAN+rVV10": {"on_each_member's_sign": {"agree": 3, "disagree": 0}, "on_each_pair's_order": {"agree": 2, "disagree": 1}, "mean_difference": -2.04, "mean_absolute_difference_as_percent_of_the_mean_size": 35.5, "mean_absolute_difference_in_changes_between_members_as_percent_of_their_mean_size": 223.1}}}, {"quantity": "the reaction energy, to the product in the gas, in eV", "methods_and_checks": ["Plane-wave PAW DFT on slabs in the DFT code, with no zero-point terms. A learned potential proposed the structures, r²SCAN+rVV10 converged them, and any other method is a single point on those. This sort of step hasn't been checked against measurements. In a related check of 14 measured bonds of H, O, Cl and I atoms to metals, r²SCAN+rVV10 overbound by a mean 12% (28% in the four with a halogen), where RPBE erred by 5%. RPBE has no dispersion term, so can put a state that dispersion binds, as it does a large adsorbed molecule, far too high. The methods' agreement is therefore also counted without it."], "members": [{"member": "1", "note": "Its own record lists a doubt. One of its adsorbed product's ligands still sits in a hollow of the terrace.", "r²SCAN+rVV10": 5.48, "rev-vdW-DF2": 5.03, "RPBE": 3.64}, {"member": "4", "note": "Its own record lists a doubt. It counts from a form of the surface 0.20 eV below the prepared one. One of its adsorbed product's ligands still sits in a hollow of the terrace.", "r²SCAN+rVV10": 5.75, "rev-vdW-DF2": 5.21, "RPBE": 3.76}, {"member": "9", "note": "Its own record lists a doubt. It counts from a form of the surface 0.29 eV below the prepared one. One of its adsorbed product's ligands still sits in a hollow of the terrace.", "r²SCAN+rVV10": 5.35, "rev-vdW-DF2": 4.52, "RPBE": 2.92}], "agreement": {"margin": 0.03, "all methods but RPBE": {"on_each_member's_sign": {"agree": 3, "disagree": 0}, "on_each_pair's_order": {"agree": 3, "disagree": 0}}, "all methods": {"on_each_member's_sign": {"agree": 3, "disagree": 0}, "on_each_pair's_order": {"agree": 3, "disagree": 0}}, "rev-vdW-DF2 against r²SCAN+rVV10": {"on_each_member's_sign": {"agree": 3, "disagree": 0}, "on_each_pair's_order": {"agree": 3, "disagree": 0}, "mean_difference": -0.607, "mean_absolute_difference_as_percent_of_the_mean_size": 11.0, "mean_absolute_difference_in_changes_between_members_as_percent_of_their_mean_size": 95.0}, "RPBE against r²SCAN+rVV10": {"on_each_member's_sign": {"agree": 3, "disagree": 0}, "on_each_pair's_order": {"agree": 3, "disagree": 0}, "mean_difference": -2.09, "mean_absolute_difference_as_percent_of_the_mean_size": 37.8, "mean_absolute_difference_in_changes_between_members_as_percent_of_their_mean_size": 147.5}}}]}